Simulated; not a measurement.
{"formula": "GeTe", "space_group": "R3m", "property": "relaxed structure and ground state", "method": {"name": "revPBE", "program": "dft", "in_general": "The crystal is relaxed with density functional theory in a plane-wave PAW code, using revPBE, a GGA functional, with spin. DFT starts from a learned potential's guess (PET-MAD or PET-OMat) where that lies near the starting structure, and from the starting structure too where the guess goes far. A few collinear magnetic orders are tried wherever a moment survives, and the relaxation keeps the starting symmetry unless such an order lowers it. All this is at 0 K, for perfectly ordered crystals, without zero-point energy, spin–orbit coupling, a Hubbard U or long-range dispersion forces.", "caveats": ["Spin–orbit coupling, which is left out, may narrow or close this gap. In our tests on 257 tellurides, pooled over methods from PBE and r²SCAN to hybrids and G₀W₀, it took 0.2 eV off the gap in the median, and up to 0.6."]}, "structure": {"cell": {"a": 4.25, "c": 11.202}, "sites": [["Ge", "3a", 0, 0, 0], ["Te", "3a", 0, 0, 0.4642]], "relaxed_in": "revPBE", "starting_structure": "a calculated one from the Materials Project", "before_relaxation": {"space_group": "R3m", "cell": {"a": 4.189, "c": 11.037}, "sites": [["Ge", "3a", 0, 0, 0], ["Te", "3a", 0, 0, 0.4634]]}}, "values": {"volume_Å3_per_atom": 29.21, "density_g_per_cm3": 5.69, "formation_energy_eV_per_atom": -0.084, "band_gap_eV": 0.59, "least_direct_gap_eV": 0.85, "magnetic_order": "none"}, "notes_on_the_results": {"notes": ["Relaxed GeTe: space group R3m, 2 atoms in the primitive cell, 29.21 Å³ per atom, 5.69 g/cm³", "Neighbours: Ge has 6 Te (3 at 2.86 and 3 at 3.34 Å). Te has 6 Ge (3 at 2.86 and 3 at 3.34 Å).", "The strongest bonds, judged by their lengths, form layers, and the shortest contact between those is Ge–Te at 3.34 Å. The longer bonds between the layers would make it count as three-dimensional if all were about 0.1 Å shorter, so calling it layered says little about how firmly the layers hold.", "Formation energy: −0.084 eV per atom, from Ge (space group Fd-3m) and trigonal Te (space group P3_121).", "Magnetism: no moments survive from a start with parallel spins.", "Band gap (revPBE): 0.59 eV, indirect, from a point near k = (0.16, 0, 0.82) to a point near k = (0.47, 0, 0.51). The least direct gap is 0.85 eV, at a point near k = (0.46, 0, 0.51). Spin–orbit coupling, which is left out, may narrow or close this gap. In our tests on 257 tellurides, pooled over methods from PBE and r²SCAN to hybrids and G₀W₀, it took 0.2 eV off the gap in the median, and up to 0.6. Here k is in the reciprocal axes of the conventional cell."]}, "run_times": {"this_calculation": ["revPBE single point (2 atoms, 196 k-points, spin-polarised): 3 s on 4 vCPUs (AMD EPYC).", "revPBE relaxation, 2 runs (2 atoms): 5 s (7×7×7 k-mesh, 9 steps) and 6 s (9×9×9 k-mesh, 6 steps) on 4 vCPUs (AMD EPYC).", "revPBE single point with band energies, 4 runs (2 atoms, 432 k-points): from 3 s (bands at 55 k-points) to 6 s (bands at 56 k-points) on 4 vCPUs, summing to 17 s.", "Together these used 2.1 vCPU-minutes."]}}